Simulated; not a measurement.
{"formula": "Cu2MnInS4", "space_group": "I-42m", "property": "orbital make-up of the electronic states", "method": {"name": "r²SCAN, with Löwdin's projections of the states", "program": "our DFT code", "known_error": "In our tests on 61 crystals, our DFT code and VASP agreed within 0.05 eV on a centre and 1 point on a share nine times in ten, but another choice of orbitals often changes a share by 10 to 60% of itself, and typically moves a centre by 0.1 eV, or by 0.3 for an early metal's d and 0.7 for a metal's p."}, "notes": ["Our DFT code projects the states on free atoms' orbitals, made orthogonal by Löwdin's method, and our own script averages over energy, so counts and shares are approximate.", "A shell's centre is the mean energy of the middle 80% of its filled states, over all its element's atoms, and its marks are the means around their 10% and 90% points. Its count includes its share of the bonds, so a formally empty shell has one too.", "Energies are from the Fermi level, and states are counted down to −12 eV, or −17 for In 5s, In 5p and S 3p. A shell may have gaps between its marks, so its centre is a mean and needn't be a level. Weight in a distant band can pull a mark far out, and the centre too.", "Densities of states are of both spins, and are converged to about 5%, except beside narrow peaks and in dips. Those at the Fermi level are averaged over about 0.1 eV, so beside a steep edge they take in its tail.", "The rest of the states lies in shells that aren't named, such as most elements' outer s, or in no orbital, as between the atoms. Most metals' empty p shells aren't projected on, so their neighbours' counts and shares take in part of that weight.", "These states are calculated without spin–orbit coupling, which would split In 5p.", "The remaining notes are on the crystal's structure and ground state.", "Without a U, r²SCAN can turn an insulating sulfide or selenide with moments into a metal, as r²SCAN did GaV₄S₈ in our tests, though most such metals had no gap in HSE06 either.", "r²SCAN can give a metal moments that are too large, or that the real one lacks, and can choose the wrong order."], "caution": "The crystal's structure or ground state is in some doubt; see the notes after the results.", "values": {"filled_shells": {"Cu 3d": {"electrons_per_atom": 9.6, "centre_eV": -2.05, "lower_mark_eV": -4.0, "upper_mark_eV": -0.8}, "Mn 3d": {"electrons_per_atom": 5.3, "centre_eV": -2.96, "lower_mark_eV": -4.6, "upper_mark_eV": -1.1}, "In 5s": {"electrons_per_atom": 1.0, "centre_eV": -7.09, "lower_mark_eV": -13.8, "upper_mark_eV": -3.2}, "In 5p": {"electrons_per_atom": 1.6, "centre_eV": null, "lower_mark_eV": null, "upper_mark_eV": -1.6}, "S 3p": {"electrons_per_atom": 4.9, "centre_eV": -3.64, "lower_mark_eV": -5.5, "upper_mark_eV": -0.8}}, "states_at_the_fermi_level_per_eV_per_atom": 0.4, "mean_states_per_eV_per_atom_in_ranges_from_the_fermi_level": {"−1.5 to 0 eV": 0.91, "−0.3 to 0 eV": 0.4, "0 to 0.3 eV": 0.28, "0 to 1.5 eV": 0.087}, "shares_at_the_fermi_level_percent": {"S 3p": 48, "Cu 3d": 36, "Mn 3d": 10, "In 5p": 1, "the rest": 4}, "states_at_the_fermi_level_per_eV_per_atom_of_its_element": {"Cu 3d": 0.58, "Mn 3d": 0.32, "In 5s": 0.009, "In 5p": 0.035, "S 3p": 0.39}}, "structure": {"cell": {"a": 5.453, "c": 10.813}, "sites": [["Cu", "4d", 0, 0.5, 0.25], ["Mn", "2a", 0, 0, 0], ["In", "2b", 0, 0, 0.5], ["S", "8i", 0.2402, 0.2402, 0.1353]], "relaxed_in": "r²SCAN", "starting_structure": "a calculated one from the Alexandria database"}, "ground_state": {"method": "r²SCAN", "program": "our DFT code", "energy_above_hull_meV_per_atom": 7, "magnetic_order": "ferromagnetic"}, "notes_on_the_results": {"notes": ["Part of In 5p lies far down, among the s bands, which pull its lower mark down to −13.4 eV, and can pull its centre too, which comes out at −6.49 eV, so neither is given as a value.", "Within 1.5 eV of the Fermi level the density of states, per eV and atom and averaged over about 0.1 eV, is highest (1.23) at −1.10 eV. It stays above half of that from −2.33 to −0.38 eV, which reaches beyond those 1.5 eV. Unaveraged, it is under 0.002, as in a gap or a very light band, from about +0.72 to +1.32 eV.", "The remaining notes are on the crystal's structure and ground state.", "The Mn ions lie on a symmetry axis and, by a rough count from the net moment, may have their d level partly filled. Uniform strains that split it led to no clearly lower state, but no run started from a Jahn–Teller distortion that alternates from ion to ion. So r²SCAN could have missed a gap that needs such a distortion, or an order of the orbitals or charges."]}, "run_times": {"this_property": ["Our DFT code, r²SCAN single point with density of states (8 atoms, 7×7×7 k-mesh, 14×14×14 k-mesh for the density of states, spin-polarised): 57 s on 16 vCPUs (AMD EPYC)."]}}